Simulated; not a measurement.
{"formula": "MgTiPd6", "space_group": "P4/mmm", "property": "relaxed structure and formation energy", "method": {"name": "r²SCAN", "program": "dft", "known_error": "On alloys and other crystals with few anions or none in our tests, it missed measured formation enthalpies by 0.05 eV per atom and volumes by 1.5% on average. Its competing phases and elements may have used any of our builds. Put on one zero, their energies agreed within 0.13 meV per atom in nine of ten, but about one magnetic run in fifty ended in another state."}, "notes": ["A learned potential took the relaxation's first steps, and DFT finished it. No distortion of lower symmetry was looked for, except any that an order of spins or orbitals brings, so the crystal may be unstable against one.", "The hull is built from a list of measured and predicted phases of these elements, in the same method. Most of those were relaxed by a learned potential and then loosely by DFT, which in a few left the potential's cell as it was.", "In our tests the cohesive energies of 22 transition metals missed by 0.4 eV per atom on average, and a compound carries its elements' errors in proportion.", "The states at the Fermi level are averaged over about 0.1 eV.", "A label such as Pd1 counts that element's sites, in the structure's order.", "The formation energy is relative to hcp Mg, ω-Ti (lower in r²SCAN than its usual form) and fcc Pd (ferromagnetic in r²SCAN, unlike the real metal; the moments lower that metal by about 10 meV per Pd atom).", "Our list of phases has no other structure of this formula, so none was compared."], "structure": {"cell": {"a": 3.916, "c": 7.812}, "sites": [["Mg", "1a", 0, 0, 0], ["Ti", "1b", 0, 0, 0.5], ["Pd", "1c", 0.5, 0.5, 0], ["Pd", "1d", 0.5, 0.5, 0.5], ["Pd", "4i", 0, 0.5, 0.2573]], "relaxed_in": "r²SCAN", "before_relaxation": {"source": "a calculated one from the Alexandria database", "space_group": "P4/mmm", "cell": {"a": 3.947, "c": 7.892}, "sites": [["Mg", "1a", 0, 0, 0], ["Ti", "1b", 0, 0, 0.5], ["Pd", "1c", 0.5, 0.5, 0], ["Pd", "1d", 0.5, 0.5, 0.5], ["Pd", "4i", 0, 0.5, 0.257]]}}, "values": {"formation_energy_eV_per_atom": -0.585, "energy_above_hull_meV_per_atom": 0, "cohesive_energy_eV_per_atom": 4.46, "band_gap_eV": 0.0, "states_at_fermi_level_per_eV_per_atom": 0.77, "unenhanced_sommerfeld_coefficient_mJ_per_K2_per_mol_of_atoms": 1.82, "density_g_per_cm3": 9.85, "volume_Å3_per_atom": 14.97, "magnetic_order": "none", "dimensions_of_bonding": 3, "is_polar": false, "nearest_neighbours_Å": {"Pd–Pd": 2.73, "Ti–Pd": 2.73, "Mg–Pd": 2.77}, "neighbours": {"Mg": "12 Pd (4 at 2.77 and 8 at 2.81 Å) [cuboctahedron]", "Ti": "12 Pd (8 at 2.73 and 4 at 2.77 Å) [cuboctahedron]", "Pd1": "4 Mg at 2.77 Å and 8 Pd at 2.81 Å [cuboctahedron]", "Pd2": "8 Pd at 2.73 Å and 4 Ti at 2.77 Å [cuboctahedron]", "Pd3": "2 Ti at 2.73 Å, 8 Pd (2 at 2.73, 4 at 2.77 and 2 at 2.81 Å) and 2 Mg at 2.81 Å [cuboctahedron]"}, "shortest_distances_of_other_pairs_Å": {"Mg–Ti": 3.91, "Mg–Mg": 3.92, "Ti–Ti": 3.92}, "lowest_mixture_of_other_formulas": [{"formula": "MgTi2Pd9", "space_group": "P4/mmm", "share_of_atoms": 0.75, "formation_energy_eV_per_atom": -0.618, "structure_is_from": "Alexandria"}, {"formula": "MgPd3", "space_group": "I4/mmm", "share_of_atoms": 0.25, "formation_energy_eV_per_atom": -0.471, "structure_is_from": "the Materials Project"}], "energy_above_that_mixture_meV_per_atom": -4}, "notes_on_the_results": {"notes": ["The relaxed crystal is itself among the listed phases, one from Alexandria.", "No lower state came from starting with parallel or opposed spins."]}, "run_times": {"relaxation_and_ground_state": ["The learned potential PET-MAD, first guess at the structure, which DFT may not use (8 atoms): 12 s on 4 vCPUs (AMD EPYC).", "r²SCAN single point, 17 runs (8 atoms): from 9 s (294 k-points, light settings) to 19 s (294 k-points, spin-polarised, light settings) on 4 vCPUs (AMD EPYC), summing to 3.9 min.", "r²SCAN relaxation (8 atoms, 294 k-points, 6 steps): 15 s on 4 vCPUs (AMD EPYC).", "r²SCAN single point with band energies (8 atoms, 384 k-points, bands at 186 k-points): 17 s on 4 vCPUs (AMD EPYC).", "Together these used 19 vCPU-minutes."]}}